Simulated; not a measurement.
{"formula": "C14H10CdN12S2", "space_group": "C2/c", "property": "relaxed structure and formation energy", "method": {"name": "r²SCAN+rVV10", "program": "dft", "known_error": "On molecular and organic crystals with hydrogen in our tests, none with a Hubbard U, it put 14 formation energies 0.1 eV per atom below their measured enthalpies, and made volumes 5% too small, on average. Its competing phases and elements may have used any of our builds. Put on one zero, their energies agreed within 0.13 meV per atom in nine of ten, but about one magnetic run in fifty ended in another state."}, "notes": ["The hull is built from a list of measured and predicted phases of these elements, in the same method. Most of those were relaxed by a learned potential and then loosely by DFT, which in a few left the potential's cell as it was.", "The formation energy leaves out zero-point energy, which matters with so much hydrogen.", "An organic compound can lie far above the hull and still keep, since its bonds change only over high barriers.", "The groups are judged by their atoms' distances, and leave out bonds to metals.", "A label such as C1 counts that element's sites, in the structure's order.", "The formation energy is relative to hcp Cd, graphite, N₂ molecules, H₂ molecules and orthorhombic S₈.", "Our list of phases has no other structure of this formula, so none was compared.", "The gap in r²SCAN+rVV10 is typically 20 to 30% too narrow, by our tests."], "values": {"formation_energy_eV_per_atom": 0.076, "energy_above_hull_meV_per_atom": 268, "cohesive_energy_eV_per_atom": 4.96, "band_gap_eV": 2.82, "gap_is_direct": false, "least_direct_gap_eV": 2.86, "density_g_per_cm3": 1.88, "volume_Å3_per_atom": 11.81, "magnetic_order": "none", "covalent_groups_of_non_metals_per_formula_unit": {"CNS": 2, "C6H5N5": 2}, "dimensions_of_bonding": 1, "is_polar": false, "nearest_neighbours_Å": {"C–H": 1.08, "C–N": 1.17, "C–S": 1.63, "Cd–N": 2.29}, "neighbours": {"Cd": "4 N (2 at 2.29 and 2 at 2.34 Å) and 2 S at 2.73 Å [CdN₄S₂ octahedron, angles 85 to 100°]", "C1": "1 N at 1.17 Å and 1 S at 1.63 Å (N–C–S 180°)", "C2 and C3": "1 H at 1.08 Å and 2 N at 1.31 to 1.36 Å (N–C–N 109 to 114°)", "C4, C6 and C7": "1 H at 1.08 to 1.09 Å, 1 N at 1.33 to 1.34 Å and 1 C at 1.39 Å (N–C–C 120 to 122°)", "C5": "2 N at 1.32 and 1.41 Å and 1 C at 1.39 Å", "N1": "1 C at 1.17 Å and 1 Cd at 2.29 Å (C–N–Cd 148°)", "N2": "2 C at 1.32 and 1.36 Å (104° apart) and 1 Cd at 2.34 Å", "N3": "1 C at 1.31 Å and 1 N at 1.36 Å (C–N–N 103°)", "N4": "2 C at 1.34 and 1.41 Å and 1 N at 1.36 Å", "N5 and N6": "2 C at 1.32 to 1.34 Å (116 to 117° apart)", "H1, H2, H3, H4 and H5": "1 C at 1.08 to 1.09 Å", "S": "1 C at 1.63 Å and 1 Cd at 2.73 Å (C–S–Cd 97°)"}, "lowest_mixture_of_other_formulas": [{"formula": "C3H6N6", "space_group": "P2_1/c", "share_of_atoms": 0.538, "formation_energy_eV_per_atom": -0.23}, {"formula": "C", "share_of_atoms": 0.251}, {"formula": "N2", "space_group": "P4_2/mnm", "share_of_atoms": 0.082, "formation_energy_eV_per_atom": -0.047, "structure_is_from": "the Materials Project"}, {"formula": "(NH4)2S5", "space_group": "P2_1/c", "share_of_atoms": 0.077, "formation_energy_eV_per_atom": -0.3, "structure_is_from": "the Materials Project"}, {"formula": "CdS", "space_group": "P6_3mc", "share_of_atoms": 0.051, "formation_energy_eV_per_atom": -0.786, "structure_is_from": "the Materials Project"}], "energy_above_that_mixture_meV_per_atom": 268}, "structure": {"cell": {"a": 25.83, "b": 7.156, "c": 10.988, "beta": 114.89}, "sites": [["Cd", "4e", 0, 0.0955, 0.25], ["C", "8f", 0.0638, 0.1327, 0.584], ["C", "8f", 0.0647, 0.3585, 0.0954], ["C", "8f", 0.1102, 0.3549, 0.3068], ["C", "8f", 0.1931, 0.1016, 0.0608], ["C", "8f", 0.1991, 0.5032, 0.817], ["C", "8f", 0.221, 0.018, 0.9909], ["C", "8f", 0.2256, 0.4149, 0.7455], ["N", "8f", 0.0585, 0.1012, 0.4744], ["N", "8f", 0.0605, 0.3066, 0.2103], ["N", "8f", 0.1139, 0.4355, 0.1157], ["N", "8f", 0.1426, 0.4316, 0.2514], ["N", "8f", 0.2199, 0.1357, 0.1923], ["N", "8f", 0.2247, 0.4643, 0.4473], ["H", "8f", 0.0312, 0.3375, -0.0039], ["H", "8f", 0.1233, 0.3385, 0.4132], ["H", "8f", 0.1486, 0.1414, 0.0106], ["H", "8f", 0.1993, 0.0083, 0.3837], ["H", "8f", 0.2036, 0.3906, 0.6385], ["S", "8f", 0.0711, 0.1776, 0.7356]], "relaxed_in": "r²SCAN+rVV10", "before_relaxation": {"source": "a measured one from the Crystallography Open Database", "space_group": "C2/c", "cell": {"a": 25.818, "b": 7.408, "c": 11.028, "beta": 113.84}, "sites": [["Cd", "4e", 0, 0.1003, 0.25], ["C", "8f", 0.0627, 0.1295, 0.5829], ["C", "8f", 0.0651, 0.3626, 0.0998], ["C", "8f", 0.1088, 0.3614, 0.3068], ["C", "8f", 0.1964, 0.1044, 0.0671], ["C", "8f", 0.1974, 0.4987, 0.8161], ["C", "8f", 0.223, 0.0174, 0.9984], ["C", "8f", 0.2231, 0.4079, 0.7456], ["N", "8f", 0.0555, 0.1113, 0.4741], ["N", "8f", 0.0602, 0.3119, 0.2135], ["N", "8f", 0.1131, 0.4394, 0.1176], ["N", "8f", 0.141, 0.4377, 0.2522], ["N", "8f", 0.223, 0.1433, 0.1954], ["N", "8f", 0.223, 0.4642, 0.4429], ["H", "8f", 0.0364, 0.344, 0.0162], ["H", "8f", 0.1192, 0.3457, 0.3973], ["H", "8f", 0.1586, 0.1371, 0.0226], ["H", "8f", 0.2029, 0.0051, 0.4084], ["H", "8f", 0.2026, 0.3823, 0.6563], ["S", "8f", 0.0724, 0.1592, 0.7378]]}}, "measured": ["Measured at 298 K: a = 25.818 Å, b = 7.408 Å, c = 11.028 Å and β = 113.84° (Li and Xie, Acta Crystallographica E, 2009; COD 2222587). The relaxed volume is 4.5% smaller. In the measured cell, the relaxed fractional coordinates put every atom but H within 0.14 Å of its measured place, and every H within 0.26 Å. A measured place of H is often rough, above all where it was found with X-rays, which hardly see H and put it too near the atom that it is bonded to. One C atom's nearest N in the measured crystal lies at 1.15 Å, and in the relaxed one those two lie 1.18 Å apart. Either the calculation or the measurement may be at fault, since published coordinates are often much less sure than the cell."], "notes_on_the_results": {"notes": ["DFT reaches this structure both by itself and after a learned potential has taken the relaxation's first steps. No distortion of lower symmetry was looked for, except any that an order of spins or orbitals brings, so the crystal may be unstable against one.", "The strongest bonds, judged by their lengths, form chains, and the shortest contact between those is N–H at 2.44 Å. Between atoms other than H it is C–N at 3.08 Å.", "No moments survive from a start with parallel spins.", "The band gap is indirect, from the zone-boundary point k = (0, 0, 0.5) to the zone-boundary point k = (1, 0, 0). The least direct gap lies at a point near k = (0.34, 0, 0.34). Here k is in the reciprocal axes of the conventional cell."]}, "run_times": {"relaxation_and_ground_state": ["The learned potential PET-MAD, first guess at the structure, which DFT may not use (78 atoms): 30 s on 4 vCPUs (Intel Xeon).", "r²SCAN+rVV10 single point, 2 runs (78 atoms, 9 k-points, spin-polarised): 12 to 13 s each on 16 vCPUs (AMD EPYC).", "r²SCAN+rVV10 relaxation, 4 runs (78 atoms): from 21 s (48 k-points, 2 steps) to 44 s (9 k-points, 15 steps) on 16 vCPUs (AMD EPYC), summing to 2.0 min.", "r²SCAN+rVV10 single point with band energies, 3 runs (78 atoms, 15 k-points): from 15 s (bands at 10 k-points) to 34 s (bands at 47 k-points) on 16 vCPUs (AMD EPYC), summing to 71 s.", "Together these used 60 vCPU-minutes."]}}